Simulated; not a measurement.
{"formula": "Ag2BiSbSe4", "space_group": "Imma", "property": "point defect", "of": {"defect": "Sb vacancy"}, "method": {"name": "r²SCAN supercell at one k-point, searched from several starting structures in PBEsol, corrected for its size, and set against HSE06's band edges", "program": "VASP 6.6.1, with our DFT code for the band edges and the permittivity, and pydefect 0.10.1 for the correction"}, "notes": ["Charges from +1 to −3 were calculated, in a supercell of 64 atoms whose images lie 11.6 Å apart. There, at one mean-value k-point, away from Γ, VASP relaxed 23 defect structures with PBEsol, and then, with r²SCAN, the best at each charge that the defect held. A relaxation stops, often at its first step in the second functional, once it is predicted to gain under 4 meV more in the first or 8 meV in the second, and that gain is counted. One that runs out of steps may have up to 50 meV left. The size correction (after Kumagai and Oba) uses a static permittivity of 80 to over 200 by axis.", "At a charge of −1 or above, the vacancy's holes can bond the anions around it in many ways. So further starting structures brought those anions together, or moved one towards the empty site. The most promising new structures, if any, were also relaxed in r²SCAN, and count where it finds them clearly lower. A still lower one isn't ruled out.", "Only the nearest neighbours are listed, so longer bonds may be left out.", "The remaining notes are on the crystal's structure and ground state.", "r²SCAN puts Cu's and Ag's filled d levels too high, so such a compound's gap is typically 0.6 to 1.1 eV too narrow, and can close."], "caution": "Some of these results are doubtful; see the notes after them.", "values": {"host_band_gap_eV": 0.66, "stable_charges": [0, -1, -2, -3], "transition_levels": [{"charges": "0/-1", "above_valence_band_eV": 0.0, "below_conduction_band_eV": 0.66, "kind": "shallow acceptor"}, {"charges": "-1/-2", "above_valence_band_eV": 0.0, "below_conduction_band_eV": 0.66, "kind": "shallow acceptor"}, {"charges": "-2/-3", "above_valence_band_eV": 0.01, "below_conduction_band_eV": 0.65, "kind": "shallow acceptor"}], "formation_energy_with_fermi_level_at_valence_band_top_eV": {"0": 0.36, "-1": 0.36, "-2": 0.37, "-3": 0.38}, "formation_energy_with_fermi_level_in_mid_gap_eV": -0.61, "growth_for_these_energies": {"favours_the_defect": "most", "chemical_potentials_from_elements_at_0_K_eV": {"Sb": -0.7}, "in_equilibrium_with": ["the phases into which the crystal would decompose, in its place", "solid AgSbSe₂ (structure by analogy)", "solid AgSe₂ (structure by analogy)"]}, "opposite_growth": {"chemical_potentials_from_elements_at_0_K_eV": {"Sb": -0.13}, "in_equilibrium_with": ["the phases into which the crystal would decompose, in its place", "elemental Ag", "solid AgBiSe₂ from the Materials Project", "solid AgSbSe₂ (structure by analogy)", "solid Bi₂Se₃ from the Materials Project"], "adds_to_formation_energy_eV": 0.57}}, "structure": {"cell": {"a": 8.181, "b": 8.224, "c": 11.604}, "sites": [["Ag", "4a", 0, 0, 0], ["Ag", "4c", 0.25, 0.25, 0.25], ["Bi", "4b", 0, 0, 0.5], ["Sb", "4d", 0.25, 0.25, 0.75], ["Se", "8h", 0, 0.0015, 0.246], ["Se", "8i", 0.2419, 0.25, 0.0007]], "relaxed_in": "r²SCAN", "starting_structure": "a calculated one from the Alexandria database"}, "ground_state": {"method": "r²SCAN", "program": "our DFT code", "energy_above_hull_meV_per_atom": 18, "magnetic_order": "none"}, "notes_on_the_results": {"notes": ["Aligned by the mean electrostatic potential, HSE06's valence-band top lies 0.22 eV below r²SCAN's, and its conduction-band bottom 0.07 eV above r²SCAN's, whose gap is 0.37 eV with the supercell's settings. These values leave out spin–orbit coupling, which narrows the ground state's gap by 0.08 eV. Unless it is said below, a deep level stays put while those edges move, so its depth changes by that edge's shift.", "The level (0/−1) is shallow: no deeper state of its hole was found by a search that began in PBEsol, and a hydrogen-like model with a calculated band mass of 0.31 free-electron masses binds it by under 0.01 eV. The level (−1/−2) is shallow: no deeper state of its hole was found by a search that began in PBEsol, and a hydrogen-like model with a calculated band mass of 0.31 free-electron masses binds it by under 0.01 eV. The level (−2/−3) is shallow: no deeper state of its hole was found by a search that began in PBEsol, and a hydrogen-like model with a calculated band mass of 0.31 free-electron masses binds it by under 0.01 eV.", "At a charge of −3, its 6 nearest Se (at first 2.91 Å away) move about 0.2 Å outwards.", "At a charge of −1 it or the atoms near it can rearrange, but the best such structure that was found misses being stable by 0.72 eV where it comes nearest: one Se atom nearby moves 1.7 Å towards the site, and then has 1 Se at 2.43 Å and 1 Ag at 2.55 Å.", "These energies put the crystal 18 meV per atom above its competing phases of other formulas, which is within the functional's error, so it is taken as level with them, which narrows the chemical potentials' range or fixes them.", "With the Fermi level at the valence-band top, the formation energy is 1.27 eV at a charge of +1. By these runs that charge is never stable, and in a larger cell the defect may not keep it.", "With the Fermi level less than 0.53 eV below the conduction-band bottom its energy is below zero, so it would form until it had pushed the Fermi level back."], "on_the_method": {"known_error": "This sort of defect wasn't checked systematically, but donors' levels deeper than 0.1 eV were 0.4 eV from measured ones on average, and anion vacancies' 0.6 eV; formation energies were 0.5 eV off for Schottky and Frenkel pairs, nearly all in halides, and a like calculation of neutral oxygen vacancies was 0.8 eV off."}}, "run_times": {"this_property": ["Our DFT code, HSE06 single point with band energies (16 atoms, 48 k-points, bands at 9 k-points): 6.2 min on 16 vCPUs (Intel Xeon).", "Our DFT code, HSE06 single point (16 atoms, 48 k-points): 3.6 min on 16 vCPUs (Intel Xeon).", "Our DFT code, r²SCAN single point with band energies (16 atoms, 48 k-points, bands at 4 k-points): 32 s on 4 vCPUs (Intel Xeon).", "Our DFT code, r²SCAN DFPT Γ-point phonons, permittivity and Born charges with their ground state (16 atoms, 72 k-points, 7×7×7 k-mesh for the density and further k-points of its own for the field's response): 9.0 min on 16 vCPUs (Intel Xeon).", "Our DFT code, r²SCAN DFPT Γ-point phonons with their ground state (16 atoms, 6×6×6 k-mesh): 6.0 min on 16 vCPUs (Intel Xeon).", "pydefect, finite-size charge corrections, 25 runs: 2 to 3 s each on 4 vCPUs, summing to 65 s.", "Its runs, timed or not, include those on the perfect crystal, and any on an element, but not those behind its hull of competing phases."]}}